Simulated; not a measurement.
{"formula": "InSb2Se4Br", "space_group": "C2/m", "property": "relaxed structure and ground state", "method": {"name": "LAK", "program": "VASP 6.6.1", "in_general": "The crystal is relaxed with density functional theory in VASP, a plane-wave PAW code, using LAK, a meta-GGA functional, with spin. DFT starts from a learned potential's guess (PET-MAD or PET-OMat) where that lies near the starting structure, and from the starting structure too where the guess goes far. A few collinear magnetic orders are tried wherever a moment survives, and the relaxation keeps the starting symmetry unless such an order lowers it. All this is at 0 K, for perfectly ordered crystals, without zero-point energy, spin–orbit coupling, a Hubbard U or long-range dispersion forces. VASP gives the energies, forces and stresses, and our own optimiser moves the atoms and the cell, with the stress corrected for the finite cutoff."}, "values": {"volume_Å3_per_atom": 30.6, "density_g_per_cm3": 5.12, "formation_energy_eV_per_atom": -0.474, "band_gap_eV": 1.36, "least_direct_gap_eV": 1.43, "magnetic_order": "none"}, "structure": {"cell": {"a": 21.763, "b": 4.089, "c": 12.514, "beta": 118.44}, "sites": [["In", "4i", 0.1667, 0, 0.4431], ["Sb", "4i", 0.2031, 0, 0.0838], ["Sb", "4i", 0.4578, 0, 0.2235], ["Se", "4i", 0.0403, 0, 0.2228], ["Se", "4i", 0.185, 0, 0.8613], ["Se", "4i", 0.2893, 0, 0.6518], ["Se", "4i", 0.4014, 0, 0.9851], ["Br", "4i", 0.391, 0, 0.4667]], "relaxed_in": "LAK", "starting_structure": "a measured one from the Crystallography Open Database", "before_relaxation": {"space_group": "C2/m", "cell": {"a": 20.772, "b": 4.002, "c": 11.939, "beta": 118.14}, "sites": [["In", "4i", 0.1627, 0, 0.44], ["Sb", "4i", 0.2023, 0, 0.092], ["Sb", "4i", 0.4529, 0, 0.2226], ["Se", "4i", 0.0384, 0, 0.2147], ["Se", "4i", 0.1798, 0, 0.859], ["Se", "4i", 0.2879, 0, 0.6554], ["Se", "4i", 0.4028, 0, 0.9772], ["Br", "4i", 0.3956, 0, 0.4654]]}}, "measured": ["Measured at an unlisted temperature: a = 20.772 Å, b = 4.002 Å, c = 11.939 Å and β = 118.14° (Wang and Hwu, Chemistry of Materials, 2007; COD 4001461). The relaxed volume is 11.9% larger. In the measured cell, the relaxed fractional coordinates put every atom within 0.12 Å of its measured place."], "notes_on_the_results": {"notes": ["Relaxed InSb₂Se₄Br: space group C2/m, 16 atoms in the primitive cell, 30.60 Å³ per atom, 5.12 g/cm³", "Neighbours: In has 4 Se (1 at 2.70, 2 at 2.75 and 1 at 2.82 Å) and 2 Br at 2.90 Å [InSe₄Br₂ octahedron, angles 87 to 96°]. Sb1 has 5 Se (1 at 2.62, 2 at 2.87 and 2 at 3.00 Å) [SbSe₅ square pyramid]. Sb2 has 5 Se (1 at 2.63, 2 at 2.72 and 2 at 3.44 Å) [SbSe₃ trigonal pyramid]. Se1 has 2 Sb at 2.72 Å and 1 In at 2.82 Å. Se2 has 5 Sb (1 at 2.62, 2 at 3.00 and 2 at 3.44 Å). Se3 has 3 In (1 at 2.70 and 2 at 2.75 Å). Se4 has 3 Sb (1 at 2.63 and 2 at 2.87 Å). Br has 2 In at 2.90 Å (90° apart). The shortest Sb–Br distance is 3.70 Å and In–In 3.80 Å.", "The strongest bonds, judged by their lengths, form layers, and the shortest contact between those is Se–Se at 3.70 Å.", "Formation energy: −0.474 eV per atom, from tetragonal In (space group I4/mmm), rhombohedral Sb (space group R-3m), trigonal Se (space group P3_121) and solid Br₂ (space group Cmce).", "Magnetism: no moments survive from a start with parallel spins.", "Band gap (LAK): 1.36 eV, indirect, from a point near k = (0.94, 0.12, −0.49) to a point near k = (0.75, 0, −0.61). At their nearest, the two edges' k-points lie 0.22 Å⁻¹ apart. The least direct gap is 1.43 eV, at a point near k = (0.67, 0, −0.11). Here k is in the reciprocal axes of the conventional cell."]}, "run_times": {"this_calculation": ["VASP, LAK single point (16 atoms, 15 k-points, spin-polarised, light settings): 9.2 min on 4 vCPUs (AMD EPYC).", "The learned potential PET-OMat, finite-difference Hessian to precondition DFT's relaxation, 2 runs (16 atoms): 11 to 13 s each on 4 vCPUs (AMD EPYC).", "VASP, LAK relaxation, 2 runs (16 atoms): 17 min (15 k-points, 10 steps) and 18 min (48 k-points, 4 steps) on 16 vCPUs (AMD EPYC).", "VASP, LAK single point with band energies (16 atoms, 24 k-points, bands at 127 k-points): 31 min on 16 vCPUs (AMD EPYC).", "Together these used 18 vCPU-hours."]}}